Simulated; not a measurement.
{"formula": "KPuS2", "space_group": "R-3m", "property": "Bader charges", "method": {"name": "r²SCAN+rVV10, with Bader's analysis of the density", "program": "our DFT code", "known_error": "In our tests on over 100 crystals, our DFT code's and VASP's mean charges of an element differed by 0.01 e in the median, and by about 0.3 e at most, in perchlorates, where our DFT code's match a calculation with all the electrons."}, "notes": ["A Bader charge is not an oxidation state: in a salt it's usually smaller, and in an alloy it also counts how the atoms share the space.", "Our own script averages the atoms' charges, and gives any maximum of the density on a bond between two like atoms of a non-metal or metalloid to those atoms.", "The values leave out spin–orbit coupling.", "The remaining notes are on the crystal's structure and ground state.", "A partly filled 5f shell has several states in r²SCAN, and a calculation can end in one that is up to 0.1 eV per atom above the lowest, with another gap and another ranking of the magnetic orders.", "r²SCAN puts the filled 5f levels of plutonium too high and the empty ones too low, so the real gap may be much wider than r²SCAN's.", "r²SCAN+rVV10 can choose the wrong magnetic order, or give one to a crystal that really has none."], "caution": "The crystal's structure or ground state is in some doubt; see the notes after the results.", "values": {"mean_charges_e": {"K": 0.8, "Pu": 1.82, "S": -1.31}, "mean_basin_volumes_Å3": {"K": 21.0, "Pu": 20.8, "S": 32.7}}, "structure": {"cell": {"a": 4.143, "c": 21.653}, "sites": [["K", "3a", 0, 0, 0], ["Pu", "3b", 0, 0, 0.5], ["S", "6c", 0, 0, 0.2354]], "relaxed_in": "r²SCAN+rVV10", "starting_structure": "a calculated one from the Alexandria database"}, "ground_state": {"method": "r²SCAN+rVV10", "program": "our DFT code", "energy_above_hull_meV_per_atom": 0, "magnetic_order": "ferromagnetic", "kind_of_order_is_decided_in_this_method": false}, "notes_on_the_results": {"notes": ["The remaining notes are on the crystal's structure and ground state.", "The ground state's moments on plutonium are the spins alone, without the orbital moments that spin–orbit coupling brings. The real moments on plutonium, and their order, may be quite different, or they may vanish.", "The magnetic order is undecided, since an order that lay near or below parallel spins in rougher runs has no final run on this structure.", "The gap depends on the magnetic order: on the k-points of the final runs in r²SCAN+rVV10, an order with opposed spins at +7.2 meV per Pu has a gap about 0.6 eV wider than the given order's.", "A distortion to a lower symmetry strains the crystal by up to 0.7%, which is averaged out in the structure that is given."]}, "run_times": {"this_property": ["Our DFT code, r²SCAN+rVV10 single point with Bader charges (16 atoms, 128 k-points, spin-polarised): 5.1 min on 16 vCPUs (AMD EPYC)."]}}